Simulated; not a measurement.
{"formula": "MgNb4Ir5", "space_group": "P4/mmm", "property": "relaxed structure and formation energy", "method": {"name": "r²SCAN", "program": "dft", "known_error": "On alloys and other crystals with few anions or none in our tests, it missed measured formation enthalpies by 0.05 eV per atom and volumes by 1.5% on average. Its competing phases and elements may have used any of our builds. Put on one zero, their energies agreed within 0.13 meV per atom in nine of ten, but about one magnetic run in fifty ended in another state."}, "notes": ["A learned potential took the relaxation's first steps, and DFT finished it. No distortion of lower symmetry was looked for, except any that an order of spins or orbitals brings, so the crystal may be unstable against one.", "The values with spin–orbit coupling rest on a further run, with no atom moved. All the others leave it out.", "The hull is built from a list of measured and predicted phases of these elements, in the same method. Most of those were relaxed by a learned potential and then loosely by DFT, which in a few left the potential's cell as it was.", "In our tests the cohesive energies of 22 transition metals missed by 0.4 eV per atom on average, and a compound carries its elements' errors in proportion.", "The states at the Fermi level are averaged over about 0.1 eV.", "A label such as Nb1 counts that element's sites, in the structure's order.", "The formation energy is relative to hcp Mg, bcc Nb and fcc Ir.", "Our list of phases has no other structure of this formula, so none was compared."], "values": {"formation_energy_eV_per_atom": -0.557, "energy_above_hull_meV_per_atom": 31, "cohesive_energy_eV_per_atom": 6.86, "band_gap_eV": 0.0, "states_at_fermi_level_per_eV_per_atom": 0.75, "unenhanced_sommerfeld_coefficient_mJ_per_K2_per_mol_of_atoms": 1.78, "density_g_per_cm3": 14.35, "volume_Å3_per_atom": 15.7, "magnetic_order": "none", "formation_energy_with_spin_orbit_eV_per_atom": -0.549, "band_gap_with_spin_orbit_eV": 0.0, "states_at_fermi_level_with_spin_orbit_per_eV_per_atom": 0.76, "dimensions_of_bonding": 3, "is_polar": false, "nearest_neighbours_Å": {"Nb–Ir": 2.71, "Mg–Ir": 2.73}, "neighbours": {"Mg": "8 Ir at 2.73 Å and 4 Mg at 2.90 Å [cuboctahedron]", "Nb1": "8 Ir (4 at 2.71 and 4 at 2.81 Å) and 4 Nb at 2.90 Å [cuboctahedron]", "Nb2": "8 Ir (4 at 2.80 and 4 at 2.81 Å) and 4 Nb at 2.90 Å [cuboctahedron]", "Ir1": "8 Nb at 2.80 Å and 4 Ir at 2.90 Å [cuboctahedron]", "Ir2": "4 Nb at 2.71 Å, 4 Mg at 2.73 Å and 4 Ir at 2.90 Å [cuboctahedron]", "Ir3": "8 Nb at 2.81 Å and 4 Ir at 2.90 Å [cuboctahedron]"}, "shortest_distances_of_other_pairs_Å": {"Mg–Nb": 3.58}, "lowest_mixture_of_other_formulas": [{"formula": "NbIr", "space_group": "Cmcm", "share_of_atoms": 0.7, "formation_energy_eV_per_atom": -0.59}, {"formula": "Mg2NbIr3", "space_group": "Cmmm", "share_of_atoms": 0.3, "formation_energy_eV_per_atom": -0.582, "structure_is_from": "Alexandria"}], "energy_above_that_mixture_meV_per_atom": 31}, "structure": {"cell": {"a": 2.903, "c": 18.624}, "sites": [["Mg", "1a", 0, 0, 0], ["Nb", "2g", 0, 0, 0.1921], ["Nb", "2g", 0, 0, 0.3977], ["Ir", "1d", 0.5, 0.5, 0.5], ["Ir", "2h", 0.5, 0.5, 0.0968], ["Ir", "2h", 0.5, 0.5, 0.2951]], "relaxed_in": "r²SCAN", "before_relaxation": {"source": "a calculated one from the Alexandria database", "space_group": "P4/mmm", "cell": {"a": 2.915, "c": 18.891}, "sites": [["Mg", "1a", 0, 0, 0], ["Nb", "2g", 0, 0, 0.1932], ["Nb", "2g", 0, 0, 0.3981], ["Ir", "1d", 0.5, 0.5, 0.5], ["Ir", "2h", 0.5, 0.5, 0.0976], ["Ir", "2h", 0.5, 0.5, 0.2953]]}}, "notes_on_the_results": {"notes": ["No lower state came from starting with parallel or opposed spins."]}, "run_times": {"relaxation_and_ground_state": ["The learned potential PET-MAD, first guess at the structure, which DFT may not use (10 atoms): 11 s on 4 vCPUs (AMD EPYC).", "r²SCAN single point, 11 runs: from 12 s (10 atoms, 196 k-points, light settings) to 38 s (20 atoms, 98 k-points, spin-polarised, light settings) on 4 vCPUs (AMD EPYC), summing to 4.2 min.", "r²SCAN relaxation (10 atoms, 242 k-points, 5 steps): 22 s on 4 vCPUs (AMD EPYC).", "r²SCAN relaxation (10 atoms, 576 k-points, 4 steps): 12 s on 16 vCPUs (AMD EPYC).", "r²SCAN single point with band energies (10 atoms, 392 k-points, bands at 155 k-points): 11 s on 16 vCPUs (AMD EPYC).", "r²SCAN single point with density of states (10 atoms, 162 k-points, 1,296-point k-mesh for the density of states): 22 s on 4 vCPUs (AMD EPYC).", "r²SCAN+SOC single point with density of states (10 atoms, 162 k-points, 1,296-point k-mesh for the density of states): 25 s on 16 vCPUs (AMD EPYC).", "Together these used 33 vCPU-minutes."]}}